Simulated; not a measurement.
{"formula": "La6Ag3N2", "space_group": "I4/mmm", "property": "optical response and colour of a metal", "method": {"name": "r²SCAN", "program": "dft", "known_error": "In our tests on 21 metals, its reflectance near 633 nm missed the measured one by 4 percentage points in the median, but by 19 to 28 in copper, TiN and AuAl₂, and in an earlier test by 38 in VN."}, "notes": ["The spectrum is that of independent particles, without local fields or spin–orbit coupling. The free electrons' damping isn't calculated, but taken as 0.1 eV. The transitions between bands are smeared by 0.1 eV, and their lifetimes, which would smooth peaks and dips, are left out.", "A reflectance is a flat surface's at normal incidence, and the colour is that of its mirror reflection in daylight. They and ε are means over polarisations. The film is free-standing and has that mean ε, and the sunlight is AM1.5G. The sphere is far smaller than the wavelength, and a value for a range is a mean over photon energy. The dip is the lowest clear local minimum from 390 to 750 nm, and its place is only rough.", "r²SCAN puts the filled d bands of Ag too high, so any transitions from them begin too low, in a true metal by some tenths of an eV. r²SCAN misplaces the f levels of La, so the transitions from or to them are unreliable.", "The lowest plasmon is taken as the first energy at which ε₁ rises through zero with an ε₂ under 2, or under 5 if that zero is sharp. The strongest peak of energy loss can lie far higher. Over 8 eV ε₁ often grazes zero, so the plasmon can be many eV wide, and another zero could have counted. Its energy hasn't been tested against measurement."], "values": {"unscreened_plasma_energy_of_free_electrons_eV": 2.63, "least_unscreened_plasma_energy_over_polarisations_eV": 0.98, "polarisation_of_plasmon_and_onset": "across c", "lowest_plasmon_eV": 10.53, "interband_onset_eV": null, "reflectance_percent": {"450 nm": 34, "550 nm": 45, "633 nm": 55, "650 nm": 57}, "permittivity_at_633_nm": {"ε1": -3.8, "ε2": 7.9}, "dip_in_reflectance": {"wavelength_nm": 480, "reflectance_percent": 33}, "interband_ε2": {"0.5 eV": 75, "0.75 eV": 54, "1 eV": 24, "1.25 eV": 18, "1.5 eV": 11, "2 eV": 7.6, "3 eV": 7.3, "5 eV": 5.5}, "plasmonic_quality_−ε1/ε2_at_633_nm": 0.48, "colour_CIELAB": {"L*": 73, "a*": 7, "b*": 13, "C*": 15}, "sunlight_absorbed_by_an_opaque_piece_percent": 43, "daylight_through_a_10_nm_film_percent": 51, "width_of_hyperbolic_range_eV": 0.0, "absorption_of_a_small_sphere_in_water_um2_per_um3": {"400 to 700 nm": 31, "700 to 1350 nm": 8.1}, "mean_interband_ε2_from_800_to_2500_nm": 33}, "structure": {"cell": {"a": 4.914, "c": 25.319}, "sites": [["La", "4e", 0, 0, 0.2985], ["La", "8g", 0, 0.5, 0.0863], ["Ag", "2a", 0, 0, 0], ["Ag", "4e", 0, 0, 0.1736], ["N", "4e", 0, 0, 0.3883]], "relaxed_in": "r²SCAN", "starting_structure": "a calculated one from the Alexandria database"}, "ground_state": {"method": "r²SCAN", "program": "dft", "energy_above_hull_meV_per_atom": 81, "magnetic_order": "none"}, "notes_on_the_results": {"notes": ["The free electrons' plasma energy is 2.63 eV (3.1 across c and 1.0 along c). The plasmon is given for light polarised across c, where the crystal conducts best. That polarisation's ε₁ first rises through zero at 2.51 eV, but with an ε₂ of 4.8 that is too damped to count as a plasmon. With such a loss a zero counts only if its width is under a fifth of its energy, and this one's width is 1.12 eV. The lowest zero that is sharp, or has little loss, is the plasmon at 10.53 eV. By axis, the lowest plasmons are: none under 8 eV (a zero at 2.51 eV is too damped) across c and 4.91 eV (a zero at 1.58 eV is too damped) along c.", "Up to 8 eV, the mean ε₂ of the transitions between bands has local peaks of 7.9 at 2.9 eV and 7.2 at 4.6 eV. For light polarised across c, the ε₂ of the transitions between bands is already over 1 at 0.3 eV, the lowest energy that is looked at, so no onset is given. A clear window, in which it stays under 1 just above the plasmon, is looked for only where the plasmon lies under 5 eV.", "At 633 nm, by axis, ε is −6.1 + 6.3i across c and 0.96 + 11i along c. Depending on the polarisation, it reflects 62% across c and 42% along c, a contrast of 19 points by the unrounded values.", "Between 0.5 and 5 eV, a small sphere of it in water absorbs with its most prominent peak at 2.28 eV, where its cross-section for each volume is 41 μm² per μm³ and ε is −2.6 + 4.6i for the polarisation that absorbs most. By 5 eV that cross-section has risen further, to 59. The sphere's plasmon needs ε₁ near −3.5 and a small ε₂.", "From 1.59 eV to 2.51 eV, ε₁ is negative for one polarisation and positive for another, and that is the widest of several such stretches. But to count as hyperbolic it has to be larger in size than ε₂ in both, and no such range is 0.05 eV wide. Within that stretch it comes nearest at 2.41 eV, where ε is −1.1 + 4.5i across c and 2.3 + 9.8i along c."]}, "run_times": {"this_property": ["r²SCAN single point with independent-particle optics (11 atoms, 243 k-points, 224 bands, k·p interpolation between the k-points): 3.2 min on 4 vCPUs (AMD EPYC)."]}}